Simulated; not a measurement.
{"formula": "RbNaSrBr4", "space_group": "P2_1/m", "property": "effective masses", "method": {"name": "r²SCAN+rVV10 without spin–orbit coupling or phonons, as the bare bands' conductivity masses, averaged over each edge's carriers at 300 K", "program": "The DFT code and BoltzTraP2 26.3.1", "known_error": "In our tests against HSE06 with spin–orbit coupling, r²SCAN's mean masses were 8% off for the electrons of 12 semiconductors and 13% off for the holes of nine, which were mostly too light."}, "notes": ["A carrier's mass is the harmonic mean over directions.", "The distance to the next band is the least at one k-point, among the states within 0.1 eV of the edge.", "The remaining notes are on the crystal's structure and ground state.", "The gap of a halide in r²SCAN+rVV10 is typically 25 to 35% too narrow, by our tests."], "values": {"electron_mass_mₑ": 0.4, "electron_masses_by_direction_mₑ": {"at 17° from a": 0.41, "across that direction": 0.39}, "electron_density_of_states_mass_mₑ": 0.39, "effective_density_of_conduction_states_at_300_K_per_cm3": 6.1e+18, "conduction_bottom_at": "Γ", "distance_to_the_next_conduction_band_eV": 1.23, "hole_mass_mₑ": 1.9, "hole_masses_by_direction_mₑ": {"along b": 0.69, "at 12° from c": 12, "at 12° from the normal to the bc plane": 21}, "hole_density_of_states_mass_mₑ": 3.8, "effective_density_of_valence_states_at_300_K_per_cm3": 1.8e+20, "valence_top_at": "Γ", "distance_to_the_next_valence_band_eV": 0.0}, "structure": {"cell": {"a": 7.681, "b": 7.406, "c": 8.889, "beta": 101.09}, "sites": [["Rb", "2e", 0.1485, 0.25, 0.0696], ["Na", "2e", 0.3791, 0.25, 0.7021], ["Sr", "2e", 0.8201, 0.25, 0.5454], ["Br", "2e", 0.4273, 0.25, 0.4033], ["Br", "2e", 0.7206, 0.25, 0.8634], ["Br", "4f", 0.111, -0.0032, 0.7168]], "relaxed_in": "r²SCAN+rVV10", "starting_structure": "a calculated one from the Alexandria database"}, "ground_state": {"method": "r²SCAN+rVV10", "program": "dft", "energy_above_hull_meV_per_atom": 93, "magnetic_order": "none"}, "run_times": {"this_property": ["r²SCAN+rVV10 single point with band energies, 5 runs (14 atoms, 3×3×3 k-mesh): from 10 s (bands at 39 k-points) to 30 s (bands at 320 k-points) on 16 vCPUs (Intel Xeon), summing to 1.7 min.", "r²SCAN+rVV10 single point with band energies (14 atoms, 3×3×3 k-mesh, bands at 5 k-points): 22 s on 4 vCPUs (Intel Xeon).", "BoltzTraP2, band interpolation and Boltzmann transport (14 atoms, 7 bands, 532 irreducible k-points): 16 s on 4 vCPUs (Intel Xeon).", "Together these used 30 vCPU-minutes."]}}